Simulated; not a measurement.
{"formula": "ScCo2NiC", "space_group": "P4/mmm", "property": "magnetic moments under pressure", "method": {"name": "r²SCAN, from cells of slightly less and more volume with the shape and atoms relaxed, at 0 K", "program": "dft", "known_error": "In our tests of r²SCAN on three strongly magnetic metals, the net moment's fall with pressure was within 12% of the measured one in two of them, but three times too small in YFe₂, and in 29 crystals whose d ln m/d ln V was 1 or more, another meta-GGA found no magnetic order in half, and typically differed by a factor of two in the rest."}, "notes": ["The remaining notes are on the crystal's structure and ground state.", "r²SCAN puts the magnetic metals Cr, Fe and Co too low in energy beside many of their compounds, so one that has been made can seem unstable, most of all where that element is among its competing phases.", "r²SCAN can give a metal moments that are too large, or that the real one lacks, and can choose the wrong order."], "values": {"log_moment_slope_with_log_volume": 1.01, "hydrostatic_bulk_modulus_GPa": 188}, "structure": {"cell": {"a": 3.868, "c": 3.817}, "sites": [["Sc", "1a", 0, 0, 0], ["Co", "2e", 0, 0.5, 0.5], ["Ni", "1c", 0.5, 0.5, 0], ["C", "1d", 0.5, 0.5, 0.5]], "relaxed_in": "r²SCAN", "starting_structure": "a calculated one from the Alexandria database"}, "ground_state": {"method": "r²SCAN", "program": "dft", "energy_above_hull_meV_per_atom": 103, "magnetic_order": "ferromagnetic"}, "notes_on_the_results": {"notes": ["With 2% less and more volume (steps of 0.02 in ln V), and the shape and atoms relaxed, in the same magnetic order, the pressure changes by +3.92 and −3.62 GPa, which is a bulk modulus of 188 GPa. Each 1% of volume changes a by 0.33% and c by 0.34%.", "The integral of the spin density's size, which is 0.87 μB per atom, changes by −2.16% when squeezed and by +1.88% when stretched, so d ln m/d ln V is 1.01. The net moment changes by −0.046 and +0.035 μB per formula unit."]}, "run_times": {"this_property": ["r²SCAN relaxation in a fixed cell, 5 runs (5 atoms, 1,458 k-points, spin-polarised, 1 step): 7 to 10 s each on 16 vCPUs (AMD EPYC), summing to 44 s."]}}